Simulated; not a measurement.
{"formula": "BaZnOS", "space_group": "Cmcm", "property": "the gap in a hybrid made for molecules, with unscreened exchange at long range", "method": {"name": "a long-range corrected hybrid, starting from the crystal as relaxed in r²SCAN", "program": "dft", "settings": {"hybrid": "LC-wPBE"}, "run_in": "LC-ωPBE", "as_run": ["The DFT code calculated the crystal as relaxed in r²SCAN, with no atom moved, in LC-ωPBE, which has no exact exchange at short range and 100% at long range, on PBE."], "in_general": "CAM-B3LYP (Yanai et al., 2004) and LC-ωPBE (Vydrov and Scuseria, 2006) lack a crystal's screening. Spin–orbit coupling and zero-point motion are left out. Allowing for those, in our tests CAM-B3LYP's gaps were 1 to 3 eV too wide in semiconductors and main-group oxides, and LC-ωPBE's 4 to 5, reaching 5 and 7 with partly filled d shells. CAM-B3LYP was within about 1 eV in alkali halides and alkaline-earth fluorides. The DFT code gives the levels and the moments. Our own scripts find the band edges, taking levels between the k-mesh's points from a like hybrid of shorter range."}, "notes": ["The DFT code calculated the crystal as relaxed in r²SCAN, with no atom moved, in LC-ωPBE, which has no exact exchange at short range and 100% at long range, on PBE."], "values": {"band_gap_by_LC-ωPBE_in_eV": 8.36}, "structure": {"cell": {"a": 3.954, "b": 12.904, "c": 6.124}, "sites": [["Ba", "4c", 0, 0.3926, 0.25], ["Zn", "4c", 0, 0.0971, 0.25], ["O", "4a", 0, 0, 0], ["S", "4c", 0, 0.6918, 0.25]], "relaxed_in": "r²SCAN", "starting_structure": "a measured one from the Crystallography Open Database"}, "notes_on_the_results": {"notes": ["Band gap (LC-ωPBE): 8.36 eV, indirect, from Γ to the zone-boundary point k = (0, 1, 0). The least direct gap is 8.81 eV, at Γ. r²SCAN's own gap is 2.69 eV, and its least direct gap is 2.97 eV. Here k is in the reciprocal axes of the conventional cell."]}, "run_times": {"this_calculation": ["LC-ωPBE single point (8 atoms, 72 k-points): 18 s on 16 vCPUs (AMD EPYC)."]}}